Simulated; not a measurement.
{"formula": "Ag3Cu2F7", "space_group": "I4/mmm", "property": "magnetic ground state among collinear orders", "method": {"name": "r²SCAN", "program": "dft", "known_error": "On oxides and halides that come out as metals without a U in our tests, it told rightly whether a magnet has a net moment or is an antiferromagnet in 25 of 44, and gave moments to 32 of 38 that have no magnetic order. Its competing phases and elements may have used one too. Put on one zero, their energies agreed within 0.13 meV per atom in nine of ten, but about one magnetic run in fifty ended in another state."}, "notes": ["The moments are spins alone, and a site's is that within a sphere whose radius is about 0.4 of its atom's shortest bond.", "A label such as F2 counts that element's sites, in the structure's order.", "Without a U, r²SCAN can turn an insulating oxide or halide with moments into a metal.", "r²SCAN can give a metal moments that are too large, or that the real one lacks, and can choose the wrong order."], "caution": "Some of these results are doubtful; see the notes after them.", "values": {"magnetic_order": "antiferromagnetic", "kind_of_order_is_decided_in_this_method": true, "net_moment_μB_per_formula_unit": 0.0, "site_moments_μB": {"Cu": [0.73, -0.73], "F2": [0.05, -0.05], "F3": [0.06, -0.06]}, "list_of_orders": [{"order": "the ground state's order (spins opposed in all of the Cu–Cu pairs at 3.93 Å, none at 3.98 Å and all at 6.54 Å)", "energy_meV_per_magnetic_atom": -4.5}, {"order": "parallel spins", "energy_meV_per_magnetic_atom": 0}, {"order": "spins opposed in none of the Cu–Cu pairs at 3.93 Å, none at 3.98 Å and all at 6.54 Å", "energy_meV_per_magnetic_atom": 0.5}, {"order": "spins opposed in half of the Cu–Cu pairs at 3.93 Å, 1/4 at 3.98 Å and 3/4 at 6.54 Å", "energy_meV_per_magnetic_atom": 19.9}, {"order": "spins opposed in all of the Cu–Cu pairs at 3.93 Å, all at 3.98 Å and half at 6.54 Å", "energy_meV_per_magnetic_atom": 98}]}, "structure": {"cell": {"a": 4.031, "c": 19.223}, "sites": [["Ag", "2a", 0, 0, 0], ["Ag", "4e", 0, 0, 0.1826], ["Cu", "4e", 0, 0, 0.3999], ["F", "2b", 0, 0, 0.5], ["F", "4e", 0, 0, 0.3005], ["F", "8g", 0, 0.5, 0.0965]], "relaxed_in": "r²SCAN", "starting_structure": "a calculated one from the Alexandria database"}, "ground_state": {"method": "r²SCAN", "program": "dft", "energy_above_hull_meV_per_atom": 51}, "notes_on_the_results": {"notes": ["By their coarse meshes of k-points, the list's energies can be several meV off.", "Spins are opposed in all of the Cu–Cu pairs at 3.85 Å and in none at 4.03 Å. The spins form alternating (001) layers, 3.9 to 5.8 Å apart. The pairs that F bridges at over 140° are Cu–F–Cu at 3.85 Å (180°), all opposed; and Cu–F–Cu at 4.03 Å (176°), all parallel.", "This is the lowest state found from 16 collinear starts. The list's distances and energies, per Cu, are from rougher runs with fewer k-points, on the structure relaxed from parallel spins. With the two compared states relaxed and with the full k-points, this state lies 13.5 meV per Cu below parallel spins. The list leaves out further states, from +36 up.", "The Cu ions lie on a symmetry axis and, by a rough count from the net moment, may have their d level partly filled, and no run started from a Jahn–Teller distortion that alternates from ion to ion. So r²SCAN could have missed a gap that needs such a distortion, or an order of the orbitals or charges."]}}